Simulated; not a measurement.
{"formula": "Na3Ho2ScSe6", "space_group": "C2/m", "property": "refractive index and optical absorption", "method": {"name": "r²SCAN+rVV10 by independent particles, moved to HSE06's gap, without excitons, local fields, phonons or spin–orbit coupling", "program": "our DFT code", "known_error": "We have no test with 4f electrons held in the core, and in our tests on 54 other crystals with direct gaps over 1.2 eV, it missed the refractive index measured below the gap by 3% on average."}, "notes": ["The 4f electrons of Ho are held in the core, so every transition from or to them is missing, and the real crystal can absorb light below these onsets.", "The onsets share the error of HSE06's gap. In our tests on six semiconductors with 4f electrons in the core, HSE06's gap was narrower than the measured one, mostly an edge of absorption, by 0.35 eV on average and by up to 0.6.", "Coordinates of k are in the reciprocal axes of the conventional cell.", "The remaining notes are on the crystal's structure and ground state.", "Ho is calculated as trivalent, with its 4f electrons held in the core, so their moment and levels are left out. Its PAW file is pslibrary's, regenerated with an added f projector that was set by agreement with VASP.", "The gap in r²SCAN+rVV10 is typically 20 to 30% too narrow, by our tests."], "caution": "Some of these results are doubtful; see the notes after them.", "structure": {"cell": {"a": 6.976, "b": 12.085, "c": 7.237, "beta": 108.77}, "sites": [["Na", "2a", 0, 0, 0], ["Na", "4g", 0, 0.3314, 0], ["Ho", "4h", 0, 0.1664, 0.5], ["Sc", "2d", 0, 0.5, 0.5], ["Se", "4i", 0.2532, 0, 0.7278], ["Se", "8j", 0.2377, 0.3384, 0.7283]], "relaxed_in": "r²SCAN+rVV10", "starting_structure": "a calculated one from the Alexandria database"}, "values": {"refractive_index_at_long_wavelengths": 2.4, "electronic_permittivity": 5.78, "refractive_index_at_589_nm": 2.58, "refractive_index_at_589_nm_by_polarisation": {"perpendicular to the ab plane": 2.43, "along b": 2.65, "along a": 2.65}, "birefringence_at_long_wavelengths": 0.151, "birefringence_at_589_nm": 0.214, "abbe_number": null, "onset_of_direct_absorption_at_1_per_μm_eV": 3.29, "onset_above_band_gap_eV": 0.83, "onset_of_direct_absorption_at_10_per_μm_eV": 3.41, "direct_absorption_at_589_nm_per_μm": 0, "efficiency_of_an_ideal_solar_cell_0.5_μm_thick_by_direct_absorption_percent": 1.7}, "ground_state": {"method": "r²SCAN+rVV10", "program": "our DFT code", "energy_above_hull_meV_per_atom": 5, "magnetic_order_without_4f_moments": "none"}, "notes_on_the_results": {"notes": ["Every transition is moved up by 0.57 eV, which makes the least direct gap 3.05 eV, as in HSE06. The band gap in HSE06 is 2.46 eV, and without phonons nothing is absorbed between the two.", "The transition across r²SCAN+rVV10's least direct gap, at a point near k = (0.01, 0.76, 0), is forbidden or nearly so: its Kane energy 2|p|²/m is under 0.01 eV. The first transition at that point whose mean Kane energy is 1 eV or more lies 0.78 eV higher.", "The polarisations' onsets lie close together: their spread, from where one reaches 1 per μm to where all do, is 0.05 eV.", "Up to 10 eV, the mean ε₂, smoothed by 0.1 eV, has peaks of 10 at 3.8 eV, 6.2 at 5.0 eV and 7.3 at 7.2 eV.", "The mean index rises by 0.1617 from 656 to 486 nm, for an Abbe number of 9.8, which doesn't count, since with phonons the crystal would absorb some of that light across its indirect gap.", "Sunlight (AM1.5G) offers 6.7 mA/cm² above the band gap of 2.46 eV, of which a film 500 nm thick on a mirror, with no reflection at its front, absorbs 0.9 by direct transitions. With only the radiative loss of a perfect absorber with that gap, a film's efficiency would be 1.7%. With so indirect a gap a real film also absorbs with a phonon's help, as silicon does, and could be far more efficient."]}, "run_times": {"this_property": ["Our DFT code, HSE06 single point with band energies (12 atoms, 36 k-points, bands at 4 k-points): 81 s on 16 vCPUs (AMD EPYC).", "Our DFT code, r²SCAN+rVV10 single point with independent-particle optics (12 atoms, 4×4×4 k-mesh, 147 bands, k·p interpolation between the k-points): 46 s on 4 vCPUs (AMD EPYC).", "Our DFT code, r²SCAN+rVV10 single point with independent-particle optics (12 atoms, 4×4×4 k-mesh, 1 k-point for the optics, 36 empty bands): 21 s on 4 vCPUs (AMD EPYC).", "Together these used 26 vCPU-minutes."]}}